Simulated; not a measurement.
{"formula": "SnF4", "space_group": "Cmmm", "property": "effective masses", "method": {"name": "r²SCAN+rVV10 without spin–orbit coupling or phonons, as the bare bands' conductivity masses, averaged over each edge's carriers at 300 K", "program": "The DFT code and BoltzTraP2 26.3.1", "known_error": "We have no test on bands as narrow as its holes', whose masses depend strongly on the functional, and whose real carriers often hop as small polarons, while in our tests the electrons' masses of 12 semiconductors were 8% off HSE06's."}, "notes": ["A carrier's mass is the harmonic mean over directions.", "The distance to the next band is the least at one k-point, among the states within 0.1 eV of the edge.", "Values are capped at 50 mₑ. A heavier mass is only rough, and the interpolation's noise can make it far too light.", "Coordinates of k are in the reciprocal axes of the conventional cell.", "The remaining notes are on the crystal's structure and ground state.", "The gap of a halide in r²SCAN+rVV10 is typically 25 to 35% too narrow, by our tests."], "structure": {"cell": {"a": 5.525, "b": 6.893, "c": 3.312}, "sites": [["Sn", "2a", 0, 0, 0], ["F", "4h", 0.2223, 0, 0.5], ["F", "4i", 0, 0.2752, 0]], "relaxed_in": "r²SCAN+rVV10", "starting_structure": "a calculated one from the Open Quantum Materials Database"}, "values": {"electron_mass_mₑ": 0.54, "electron_masses_by_direction_mₑ": {"along c": 0.47, "along b": 0.5, "along a": 0.68}, "electron_density_of_states_mass_mₑ": 0.53, "effective_density_of_conduction_states_at_300_K_per_cm3": 9.8e+18, "conduction_bottom_at": "Γ", "distance_to_the_next_conduction_band_eV": 4.28, "hole_mass_mₑ": 4.0, "hole_masses_by_direction_mₑ": {"along a": 1.4, "along b": 22, "along c": "over 50"}, "hole_density_of_states_mass_mₑ": 13, "effective_density_of_valence_states_at_300_K_per_cm3": 1.1e+21, "valence_top_at": "zone-boundary point k = (0, 1, 0.5)", "distance_to_the_next_valence_band_eV": 0.1}, "ground_state": {"method": "r²SCAN+rVV10", "program": "dft", "energy_above_hull_meV_per_atom": 70, "magnetic_order": "none"}, "notes_on_the_results": {"notes": ["Holes, whose edge lies at the zone-boundary point k = (0, 1, 0.5): 1.45 mₑ along a, 21.8 along b and 71 along c, with a harmonic mean of 3.99. Their density-of-states mass, with all bands and valleys, is 12.5 mₑ. At the edge's own wavevector, the next band lies 0.14 eV lower. Among the states within 0.1 eV of the edge, that vertical distance falls to about 0.10 eV.", "The remaining notes are on the crystal's structure and ground state.", "The crystal lies 70 meV per atom above another structure of this formula, a measured one (COD 1528582) in space group I4/mmm."]}, "run_times": {"this_property": ["r²SCAN+rVV10 single point with band energies, 5 runs (5 atoms, 128 k-points): from 4 s (bands at 164 k-points) to 7 s (bands at 320 k-points) on 4 vCPUs (AMD EPYC), summing to 28 s.", "BoltzTraP2, band interpolation and Boltzmann transport (5 atoms, 4 bands, 559 irreducible k-points): 10 s on 4 vCPUs (AMD EPYC).", "Together these used 2.5 vCPU-minutes."]}}